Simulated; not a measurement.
{"formula": "MoSBr", "space_group": "F-43m", "property": "refractive index and optical absorption", "method": {"name": "r²SCAN by independent particles, moved to HSE06's gap, without excitons, local fields, phonons or spin–orbit coupling", "program": "dft", "known_error": "In our tests on 54 crystals with direct gaps over 1.2 eV, it missed the refractive index measured below the gap by 3% on average, while Abbe numbers were about a quarter too high, and absorption near the edge was often only half the measured."}, "notes": ["The onsets share the error of HSE06's gap. We have no test on such crystals, and in our tests on other compounds of early transition metals HSE06 was usually wider than the measured gap, mostly an edge of absorption, by 0.4 to 1.0 eV."], "caution": "Some of these results are doubtful; see the notes after them.", "values": {"refractive_index_at_long_wavelengths": 2.93, "electronic_permittivity": 8.56, "refractive_index_at_589_nm": 3.36, "abbe_number": null, "onset_of_direct_absorption_at_1_per_μm_eV": 2.11, "onset_above_band_gap_eV": 0.32, "onset_of_direct_absorption_at_10_per_μm_eV": 2.5, "direct_absorption_at_589_nm_per_μm": 0.93, "efficiency_of_an_ideal_solar_cell_0.5_μm_thick_by_direct_absorption_percent": 18.3}, "structure": {"cell": {"a": 10.027}, "sites": [["Mo", "16e", 0.0976, 0.0976, 0.0976], ["S", "16e", 0.8689, 0.8689, 0.8689], ["Br", "16e", 0.3718, 0.3718, 0.3718]], "relaxed_in": "r²SCAN", "starting_structure": "a calculated one from the Materials Project"}, "ground_state": {"method": "r²SCAN", "program": "dft", "energy_above_hull_meV_per_atom": 0, "magnetic_order": "none"}, "notes_on_the_results": {"notes": ["Every transition is moved up by 0.71 eV, which makes the least direct gap 1.81 eV, as in HSE06. That is also its band gap, to within 0.02 eV.", "The transition across r²SCAN's least direct gap, at X, is forbidden or nearly so: its Kane energy 2|p|²/m is under 0.01 eV. The first transition at that point whose mean Kane energy is 1 eV or more lies 2.44 eV higher.", "Direct absorption that is under 1 per μm, but can still matter in a thick piece, begins at the least direct gap of 1.81 eV.", "Up to 9 eV, the mean ε₂, smoothed, has peaks of 12 at 3.5 eV, 11 at 5.1 eV, 9.3 at 5.7 eV and 12 at 6.7 eV.", "Light of 589 nm lies above the direct gap, so the index there is the real part of a complex one, which we haven't tested and which can change fast with the wavelength. The index rises by 0.2233 from 656 to 486 nm, for an Abbe number of 10.6, which doesn't count, since the crystal absorbs at or near those wavelengths.", "Sunlight (AM1.5G) offers 19.8 mA/cm² above the band gap of 1.79 eV, of which a film 500 nm thick on a mirror, with no reflection at its front, absorbs 13.4. With only the radiative loss of a perfect absorber with that gap, a film's efficiency would be 18.3%.", "Spin–orbit coupling, which is left out, narrows the band gap by 0.05 eV, and may move the onsets by as much.", "The remaining notes are on the crystal's structure and ground state.", "At its size, the gap in r²SCAN is typically 20 to 40% too narrow, by our tests, and can be under half the real one."]}, "run_times": {"this_property": ["HSE06 single point with band energies (12 atoms, 4×4×4 k-mesh, bands at 1 k-point): 37 s on 16 vCPUs (AMD EPYC).", "r²SCAN single point with independent-particle optics, 2 runs (12 atoms, 4×4×4 k-mesh): 14 s (1 k-point for the optics, 38 empty bands) and 85 s (69 empty bands) on 4 vCPUs (Intel Xeon).", "Together these used 16 vCPU-minutes."]}}